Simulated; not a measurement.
{"material": "an amorphous solid of 62.5% Al₂O₃, 37.5% P₂O₅ by moles", "nominal_atomic_percent": {"Al": 21.74, "O": 65.22, "P": 13.04}, "how_its_cells_were_made": "The learned potential PET-MAD-S 1.6 cooled 6 melts of about 100 atoms (starting temperature 3800 to 4000 K) at 83 to 89 K/ps, with its pressure corrected to DFT's, to 45% of their starting temperature, and then to 300 K in a few ps. VASP, in r²SCAN+rVV10 without spin, then relaxed each glass's atoms and volume at 0 K. Springs kept the hot anions from pairing. So fast a quench leaves more disorder than a real glass has, and the composition may really crystallise or unmix.", "cell": "Number 3 of 6. One cell's values scatter about the glass's.", "atoms_in_the_cell": {"Al": 21, "O": 64, "P": 13}, "structure": {"method": "A learned potential's quench, last relaxed in r²SCAN+rVV10 by our DFT code.", "cubic_cell_side_angstrom": 10.646, "positions_angstrom": {"Al": [[0.25, 3.62, 9.26], [3.82, 2.36, 4.57], [3.54, 8.06, 3.55], [10.14, 4.79, 3.21], [4.66, 8.98, 6.36], [6.85, 4.8, 9.23], [5.16, 2.67, 9.17], [4.69, 4.92, 0.57], [6.56, 10.22, 9.09], [1.65, 0.07, 3.73], [10.01, 9.78, 5.77], [2.55, 10.38, 6.06], [5.89, 7.82, 1.39], [5.07, 7.29, 9.16], [3.98, 10.36, 9.13], [6.46, 6.54, 6.96], [8.13, 2.7, 7.5], [7.91, 1.38, 2.27], [3.19, 9.84, 1.44], [10.22, 8.98, 8.96], [0.09, 1.08, 7.7]], "O": [[1.14, 2.57, 10.45], [7.31, 9.48, 7.66], [5.09, 4.93, 2.34], [1.7, 0.4, 1.06], [3.96, 2.59, 7.79], [3.88, 2.43, 2.81], [10.11, 10.05, 7.52], [1.84, 1.26, 7.06], [10.1, 1.38, 5.76], [7.3, 8.61, 0.74], [3.45, 8.85, 5.15], [2.89, 1.0, 9.64], [9.47, 6.06, 4.18], [7.86, 0.01, 10.13], [10.5, 3.47, 4.33], [4.93, 2.79, 0.57], [2.61, 6.71, 2.79], [1.02, 10.0, 5.25], [1.17, 8.27, 8.98], [8.24, 2.38, 0.89], [2.91, 5.03, 0.87], [7.81, 6.9, 5.9], [8.5, 5.01, 8.27], [8.81, 4.37, 2.22], [6.19, 1.58, 2.46], [2.3, 9.37, 2.86], [5.05, 4.47, 9.54], [0.26, 5.41, 8.83], [8.57, 10.43, 1.87], [9.74, 4.08, 10.56], [6.67, 4.91, 4.21], [5.17, 6.69, 0.26], [1.6, 7.1, 0.51], [0.73, 5.32, 2.08], [5.39, 0.86, 9.09], [3.05, 0.78, 4.67], [2.76, 3.2, 5.72], [5.8, 4.95, 6.51], [8.3, 10.0, 5.35], [0.41, 1.24, 3.42], [9.39, 7.42, 8.44], [8.68, 1.84, 3.76], [9.79, 2.51, 8.18], [6.86, 3.1, 8.63], [7.48, 1.14, 6.93], [5.44, 2.89, 5.1], [1.6, 3.51, 7.98], [0.5, 0.42, 9.42], [9.66, 9.06, 0.0], [6.59, 6.46, 8.71], [7.76, 3.54, 5.94], [6.71, 6.83, 2.63], [5.27, 9.07, 9.45], [3.57, 9.93, 7.44], [3.27, 6.99, 9.15], [4.37, 0.48, 1.25], [2.96, 9.1, 10.44], [10.01, 8.06, 5.47], [5.1, 7.57, 7.19], [7.36, 4.67, 0.28], [5.86, 10.16, 5.79], [4.79, 6.68, 4.19], [10.02, 5.87, 6.57], [4.53, 8.65, 2.13]], "P": [[7.26, 10.38, 6.39], [2.58, 2.71, 7.17], [10.08, 2.0, 4.34], [9.69, 5.97, 8.15], [4.85, 1.83, 1.77], [8.56, 3.87, 0.8], [8.37, 9.67, 0.56], [9.28, 6.76, 5.49], [5.75, 5.87, 3.32], [2.26, 7.81, 9.9], [2.02, 5.98, 1.62], [6.39, 4.01, 5.48], [1.54, 1.1, 10.36]]}}, "density": {"method": "The volume that VASP's r²SCAN+rVV10 gave after the learned potential's quench.", "known_error": "It was 4% from the measured density (root mean square) in 45 oxide glasses and dense films.", "g_per_cm3": 2.74}, "thermal_conductivity": {"method": "Calculated by the harmonic theory of Allen and Feldman, in r²SCAN+rVV10 without spin, by our plane-wave PAW DFT code. That relaxed the cell's atoms again at its volume, to 0.003 eV/Å, and found its force constants by perturbation theory, at 500 eV and Γ. They were interpolated to 4×4×4 wavevectors, with the long-ranged forces of the Born charges. A mode's diffusivity sums its couplings to the others by the heat flux, and we gave that sum's delta function a Gaussian's standard deviation of 1.6 meV, which is four spacings of the lower half of the modes. The modes have Bose–Einstein statistics, and the structure is frozen at every temperature. Anharmonicity, the long free paths of sound waves, any electrons' heat and a film's interfaces are left out.", "known_error": "It usually reads low, and it failed its check on films. For about 55 bulk oxide glasses at room temperature, it gave a median 0.8 of the measured value, and 0.65 to 1.1 for eight in ten. About a quarter of those were measured as diffusivities, which we multiplied by our own heat capacities. For 19 oxide and nitride films the median was 0.8 too, but that range was 0.5 to 1.6, and it predicted the changes between one laboratory's films no better than assuming none. In–Zn and In–Ga–Zn oxides read 0.45 to 0.75, and no oxide of Hf or Zr could be checked. Other temperatures are nearly unchecked, and the cold values can be much lower still, as Si₃N₄'s was at 100 K.", "cautions": ["Some of these results are doubtful; see the notes after them."], "at_300_k_w_per_m_k": 0.936, "along_x_y_and_z_at_300_k_w_per_m_k": [0.926, 0.968, 0.914], "by_temperature_w_per_m_k": {"100 K": 0.42, "150 K": 0.61, "200 K": 0.753, "250 K": 0.858, "300 K": 0.936, "400 K": 1.04, "500 K": 1.1, "600 K": 1.15}, "notes_on_the_results": {"cautions": ["In this cell, some interpolated modes away from Γ are imaginary, and are left out."]}}, "dielectric_response": {"method": "Perturbation theory in r²SCAN+rVV10 by our DFT code, on a shifted 2×2×2 mesh, with the ions' part from the harmonic modes at Γ. One soft mode can dominate that part in a cell.", "known_error": "These weren't themselves checked against measurements. In 356 oxide cells both constants were a median 2% above those of a method in VASP, whose static constant erred by about 25% against measured oxides. That one was 1.6 to 1.8 times too high for five of nine films with much La or Zr, and only 0.4 to 0.6 of the four highest measured constants, those of Nb₂O₅, SrTa₂O₆, LaLuO₃ and a bismuth borate.", "electronic_dielectric_constant": 2.43, "static_dielectric_constant": 6.29, "mean_born_charges_e": {"Al": 2.84, "O": -1.64, "P": 3.48}}, "run_times": ["r²SCAN+rVV10 relaxation, perturbation theory with a field and Allen–Feldman sums in our DFT code (98 atoms): 366 s on 16 vCPUs (AMD EPYC)."]}